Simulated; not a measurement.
{"subject": "Diffusion of one Sn adatom on monolayer MoSe₂", "series": ["Adatoms on monolayer MoSe₂, in which the adatom changes", "Sn adatoms on free-standing monolayers, in which the monolayer changes"], "substrate": "The cell has Mo₁₆Se₃₂ and one adatom, in 13.22 × 13.22 Å at 60°, and is 18.8 Å high. The sheet is free-standing, with no atom held, and its unstrained r²SCAN+rVV10 lattice constant is 3.304 Å. The clean slab was relaxed in each semilocal method, also from one random shake, which found nothing lower by over 0.02 eV.", "method": {"r²SCAN+rVV10": "Plane-wave PAW in the DFT code, with a cutoff of 450 eV (the middle of a smooth one), 2 × 2 k-points centred on Γ, Gaussian smearing of 0.01 eV extrapolated to zero, and a dipole correction. Spin is collinear, with a free moment. Each site and saddle is converged to 0.03 eV/Å on DFT's own forces, and each saddle's DFT curvature along its path is negative or nearly zero, unless a doubt says otherwise. Forces had an SCF tolerance of 1e-6 eV an atom, which is looser than the default. Each energy had the default, and the program's search for lower electronic states.", "rev-vdW-DF2": "Converged in the same way at its own lattice constant (-0.0%), with a cutoff of 420 eV. Its points began at r²SCAN+rVV10's, and it had no search of its own for other sites or paths.", "PBEsol": "Converged in the same way at its own lattice constant (-1.1%), with a cutoff of 420 eV. r²SCAN+rVV10's points didn't give its barriers, so it had a search of its own, from those paths.", "HSE06+D3(BJ)": "Single points on r²SCAN+rVV10's structures, at 420 eV, with the search for lower electronic states. D3 has its published weights, under which its coefficients can jump along a path, so the barriers are HSE06's without it. Only each route's highest saddle was repeated.", "search": "The learned potential PET-MAD-S v1.6.0 and then PET-OMat-S v1.0.0, corrected to this case's 22 r²SCAN+rVV10 points, proposed the structures. From 7 unlike places it found 1 site and traced 1 path between sites. Exchange with the surface's atoms isn't covered. Every energy here is DFT's, but which sites a saddle joins, and the stability of each point in other directions, rest on that corrected potential.", "left_out": "The energies have no zero-point or thermal part, and no spin–orbit coupling. The cell is neutral, and the surface has no defects but those named."}, "known_errors": ["Against 87 measured barriers on flat faces, mostly of metals, r²SCAN+rVV10's median error is 26% (0.08 eV), more often too high than too low, which misses our mark of 20%. Between cases that share an adatom or a substrate and differ by over 0.1 eV, it has the right order in 169 of 186 pairs, with a mean error of 47% of the mean difference. The measurements have errors too, and those of different laboratories sometimes differ severalfold. Only 9 of them aren't on metals (Ge(001), Si(001), TiO2(110), graphene), and there the median error is 31% (0.09 eV), or 26% in PBEsol.", "Against 26 measured adsorption energies of metal atoms, nearly all on metals, r²SCAN+rVV10's median error is 26% (0.53 eV; always guessing the measured median gives 15%), and it binds too strongly in 21. That misses our mark of 10%.", "A harder search from other starts, begun on another potential, was made for 10 random cases of this sort. It changed 1 of 8 barriers by over 0.03 eV (+0.03 eV), and 1 more had a value in only one of the searches. Rearranged structures are only met by chance, and it met one over 0.1 eV below the usual search's lowest in none of those cases. In one its lowest site was 0.4 eV (15%) higher.", "In 5 random cases on sheets, a wider cell changed barriers by a mean of 0.01 eV (2% of their mean size) and at most 0.02 eV, and adsorption energies by a mean of 0.03 eV (1% of their mean size) and at most 0.08 eV. In 1 case the larger cell gave no barrier."], "meanings": "An adsorption energy is from the clean slab and the free atom, and is negative where the atom binds. A barrier for hopping is the highest saddle on the lowest route that was found from the adatom's lowest site to a copy of it, less that site's energy. A structure counts as rearranged, and not as a site, if an atom of the slab has left its place, or if the adatom lies over 2 Å below where it would touch the slab from above (by covalent radii).", "energies_eV": {"barrier for hopping, in the easiest direction": {"r²SCAN+rVV10": 0.193, "rev-vdW-DF2": 0.149, "HSE06": 0.172}, "adsorption energy": {"r²SCAN+rVV10": -1.116, "rev-vdW-DF2": -1.116, "PBEsol": -1.133, "HSE06+D3(BJ)": -1.32}}, "not_found": ["PBEsol has no barrier for hopping in the easiest direction, as it didn't converge on a saddle at the top of the path."], "agreement_between_methods": ["The barrier for hopping spans 0.044 eV among these 3 methods, or 26% of their mean size.", "The adsorption energy spans 0.204 eV among these 4 methods, or 17% of their mean size.", "They agree on the sign of each energy that more than one of them gives."], "rates_per_second": {"about": "At 25, 100, 250 and 400 °C, for crossing one copy of that saddle from the site that its barrier counts from, by transition-state theory with no tunnelling or recrossing. Every method takes r²SCAN+rVV10's prefactors, which treat the adatom alone, on a held slab, as a quantum harmonic oscillator. The prefactors haven't been checked against measurements, and an error of 0.1 eV in a barrier changes a rate 49-fold at 25 °C and 5.6-fold at 400 °C.", "hopping, in the easiest direction": {"prefactor": "2.3e11, 2.3e11, 2.3e11, 2.3e11 (from vibrations of 0.4, 0.4 and 3.2 THz at the site, and 0.9 and 2.8 THz across the saddle)", "note": "The barrier is under 3 kT from 400 °C in rev-vdW-DF2 and HSE06. The motion is then no longer by separate hops, and the rate is only a scale.", "r²SCAN+rVV10": "1.2e8, 5.7e8, 3.2e9, 8.2e9", "rev-vdW-DF2": "6.9e8, 2.2e9, 8.4e9, 1.7e10", "HSE06": "2.8e8, 1.1e9, 5.0e9, 1.2e10", "fastest_over_slowest": "5.5, 3.9, 2.7, 2.1"}}, "routes_in_r²SCAN+rVV10": {"barrier for hopping, in the easiest direction": "Routes of this height span the whole plane. On the corrected potential one of them has 1 move, of 3.3 Å, and advances by (-3.3, 0.0) Å."}, "sites_and_saddles_in_r²SCAN+rVV10": {"lowest site": {"place": "the site above Se", "nearest_neighbours_A": "1 Se at 2.65", "height_over_the_clean_slab's_outermost_atom_A": 2.61, "most_displaced_atom_of_the_slab": "Se, by 0.04 Å", "adatom's_Bader_charge_e": 0.25, "adatom's_Hirshfeld_moment_muB": 1.35, "cell's_moment_muB": 2.0, "highest_filled_and_lowest_empty_level_at_the_sampled_k_points_from_the_vacuum_eV": {"r²SCAN+rVV10": [-4.61, -3.78], "HSE06+D3(BJ)": [-4.68, -3.58]}, "atoms_around_the_adatom_A": "Sn 0.00 0.00 0.00; Se -0.01 -0.01 -2.65; Se 1.64 2.86 -2.61; Se 3.30 -0.01 -2.61; Se -1.66 2.86 -2.61; Se 1.65 -2.87 -2.61; Se -3.31 -0.01 -2.61; Se -1.66 -2.87 -2.61"}, "saddle of the hop": {"energy_over_the_lowest_site_eV": 0.193, "place": "0.9 Å from a hexagon's centre", "nearest_neighbours_A": "1 Se at 2.80, 1 Se at 2.81", "height_over_the_clean_slab's_outermost_atom_A": 2.3, "most_displaced_atom_of_the_slab": "Se, by 0.03 Å", "adatom's_Bader_charge_e": 0.47, "adatom's_Hirshfeld_moment_muB": 0.98, "cell's_moment_muB": 2.0, "highest_filled_and_lowest_empty_level_at_the_sampled_k_points_from_the_vacuum_eV": {"r²SCAN+rVV10": [-4.1, -3.75], "HSE06+D3(BJ)": [-4.17, -3.49]}, "adatom's_rough_share_of_the_motion_along_the_path": 0.92, "atoms_around_the_adatom_A": "Sn 0.00 0.00 0.00; Se 1.64 -0.01 -2.28; Se -1.65 -0.01 -2.28; Se -0.01 2.86 -2.29; Se -0.01 -2.89 -2.30; Mo -0.01 -0.99 -3.96"}}, "in_the_other_searches": {"PBEsol": {"lowest site": {"place": "0.7 Å from a bond's middle", "nearest_neighbours_A": "1 Se at 2.65", "size_of_the_adatom's_moment_muB": 1.22}}}, "clean_surface": {"band_edges_on_a_Γ_centred_3x3_mesh_from_the_vacuum_eV": {"r²SCAN+rVV10": [-5.58, -4.01], "HSE06+D3(BJ)": [-5.72, -3.81]}, "the_same_at_the_k_points_of_the_adatom's_runs,_which_can_miss_the_edges": {"r²SCAN+rVV10": [-5.69, -3.86], "HSE06+D3(BJ)": [-5.86, -3.64]}}, "free_atom": {"moment_muB": {"r²SCAN+rVV10": 2.0, "rev-vdW-DF2": 2.0, "PBEsol": 2.0, "HSE06+D3(BJ)": 2.0}, "has_fractional_occupations_in": ["rev-vdW-DF2", "PBEsol"]}, "run_times": ["r²SCAN+rVV10 scan of a sheet's lattice constant in the DFT code (3 atoms): 17 s on 8 vCPUs (AMD EPYC).", "r²SCAN+rVV10 relaxation of a clean slab (48 atoms): 177 s on 16 vCPUs (AMD EPYC).", "search for sites and paths on the learned potential PET-MAD-S v1.6.0 (49 atoms): 61 s on 8 vCPUs (AMD EPYC).", "r²SCAN+rVV10 single points that steer the search in the DFT code, 6 runs (49 atoms): 13 to 24 s each on one H100.", "search for sites and paths on the learned potential PET-OMat-S v1.0.0, corrected to the DFT points so far, 7 runs (49 atoms): 54 to 223 s each on 8 vCPUs (AMD EPYC, Intel Xeon).", "r²SCAN+rVV10 points that settle a minimum, and its search for lower states, in the DFT code, 2 runs (49 atoms): 32 to 40 s each on one H100.", "r²SCAN+rVV10 points that settle a saddle, and its search for lower states, in the DFT code (49 atoms): 145 s on one H100.", "r²SCAN+rVV10 single point of a clean slab, with the search for lower states, in the DFT code (48 atoms): 176 s on 16 vCPUs (AMD EPYC).", "r²SCAN+rVV10 states of a free atom in the DFT code (1 atoms): 148 s on 8 vCPUs (AMD EPYC).", "r²SCAN+rVV10 single point of a clean slab, for its band edges, in the DFT code (48 atoms): 9 s on one H200.", "r²SCAN+rVV10 single points for the adatom's vibrations in the DFT code, 2 runs (49 atoms): 23 to 27 s each on one H100.", "rev-vdW-DF2 scan of a sheet's lattice constant in the DFT code (3 atoms): 22 s on 8 vCPUs (AMD EPYC).", "rev-vdW-DF2 relaxation of a clean slab, 2 runs (48 atoms): 13 to 74 s each on 16 vCPUs (AMD EPYC).", "rev-vdW-DF2 single point of a clean slab, with the search for lower states, in the DFT code (48 atoms): 49 s on 16 vCPUs (AMD EPYC).", "rev-vdW-DF2 states of a free atom in the DFT code (1 atoms): 54 s on 8 vCPUs (AMD EPYC).", "rev-vdW-DF2 points that settle a minimum, and its search for lower states, in the DFT code, 2 runs (49 atoms): 23 to 39 s each on one H100.", "rev-vdW-DF2 points that settle a saddle, and its search for lower states, in the DFT code (49 atoms): 139 s on one H100.", "PBEsol scan of a sheet's lattice constant in the DFT code (3 atoms): 14 s on 8 vCPUs (AMD EPYC).", "PBEsol relaxation of a clean slab, 2 runs (48 atoms): 9 to 67 s each on 16 vCPUs (AMD EPYC).", "PBEsol single point of a clean slab, with the search for lower states, in the DFT code (48 atoms): 39 s on 16 vCPUs (AMD EPYC).", "PBEsol states of a free atom in the DFT code (1 atoms): 70 s on 8 vCPUs (AMD EPYC).", "PBEsol points that settle a minimum, and its search for lower states, in the DFT code, 3 runs (49 atoms): 27 to 41 s each on one H100.", "PBEsol points that settle a saddle, and its search for lower states, in the DFT code, 3 runs (49 atoms): 39 to 218 s each on one H100.", "PBEsol single points that steer the search in the DFT code, 2 runs (49 atoms): 11 to 13 s each on one H100.", "HSE06+D3(BJ) single point of a clean slab, with the search for lower states, in the DFT code (48 atoms): 41 s on one H200.", "HSE06+D3(BJ) states of a free atom in the DFT code (1 atoms): 107 s on 8 vCPUs (AMD EPYC).", "HSE06+D3(BJ) single point of a clean slab, for its band edges, in the DFT code (48 atoms): 15 s on one H200.", "HSE06+D3(BJ) single points, with the search for lower states, in the DFT code (49 atoms): 112 s on one H100."]}